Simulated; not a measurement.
{"series": "Guests making the same hops into vacancies of amorphous Ta₄₀W₃₅Si₂₅, in which only the guest changes", "guest": "Ge", "host": "amorphous Ta₄₀W₃₅Si₂₅", "what": "One Ge atom on a site of Ta or W, hopping into a vacancy of that site's element beside it. A real glass needn't diffuse by vacancies, which can close up, above all when it's warm.", "method": "Plane-wave PAW DFT in our DFT code, in neutral cells at the host's own lattice, with a Gaussian smearing of 0.1 eV and no vibrational terms. r²SCAN relaxed the atoms to about 0.025 eV/Å, and ran climbing-image elastic bands to 0.06, at the one k-point (¼, ¼, ¼) and without the program's default test that a top has only one unstable direction. Its energies are single points with a search for lower electronic states, on a shifted 2×2×2 mesh, with a smooth cutoff centred on 510 eV, and are extrapolated to no smearing. PBEsol and RPBE have the same structures, scaled to the host's volume in that functional, with no relaxation or search of their own, so a very low barrier can come out negative. They start from r²SCAN's state, or for a foreign guest from V to Ni afresh, with a moment on it.", "search": "The learned potential PET-MAD-S 1.6 tried 24 random vacancies, each with up to three of its nearest like atoms. 22 stayed open at both ends of a hop with a barrier, and each took its easiest such hop. r²SCAN ran 12 of them for the host's own atom, and these are among those that it confirmed. So they aren't a fair sample of all its sites, and probably favour that atom over a guest. A guest starts from that atom's band. The potential also relaxed three bowed paths for it, and r²SCAN ran the lowest that went another way, if that was about as low. Other neighbours' hops, and the vacancy's way back round the guest, weren't tried.", "definitions": "The substitution energy is that of exchanging a host atom for the guest, with both elements as reservoirs. It and the binding count from any lower state to which the host relaxed once its atom was put back (host_settled_by_eV). A vacancy's formation energy is against its own element too. The binding is positive where the guest makes the vacancy cheaper to form. The barrier is the path's top over its start. The activation over the host's own atom is the guest's barrier, less that atom's on the same hop and less the binding. An element's reference is its crystal, relaxed in each functional: diamond-type Ge; body-centred cubic Ta; body-centred cubic W. A rate is (kT/h) exp(−barrier/kT), with that prefactor assumed, for a guest that is already at the start. It ignores the hop back, and so is no rate of diffusion. Neighbours lie within 0.45 Å of the sum of the two covalent radii. Charges and volumes are Bader's, and are null where the program warned of unstable basins at or beside the guest, and for Be, whose charges proved erratic. Moments are Hirshfeld's, and in a host that is otherwise no magnet a small one on the cell alone may be an artefact. atoms_near lists those within 3.6 Å of the guest, by their x, y and z from it in Å. band is at the one k-point, and gives each image's distance of the guest from its start in Å, and its energy in eV. Of the other bands, an unfinished one was usually stopped as too high, so its top is no saddle, and one to no well ends under 0.05 eV below its top. band's_warnings are the program's own codes. estimated_change_at_a_relaxed_volume_eV comes from the pressures and the bulk modulus, and isn't included in any value.", "lab_check": "This sort of host hasn't been checked. In metallic glasses, changes between guests in the main method's mean activation over the host's own atom missed those in measured activation energies of diffusion by 105% of their size.", "known_errors": "Sites differ, and one guest's barriers in one host scatter by a median 60% of their mean. A missed path leaves a barrier too high. Twice as many bowed paths from another seed moved 48 barriers by a mean of 0.000 eV (0.0% of their mean size). Going from the one k-point to the mesh moved 1309 barriers of voids and vacancies by a mean of 0.05 eV (5% of their mean size), and a 3×3×3 mesh then moved 16 voids' barriers by a mean of 0.02 eV (1% of their mean size). VASP's r²SCAN, on the same structures, differed from 23 barriers by a mean of 0.005 eV (0.5% of their mean size). The test of a top's order left 13 voids' barriers unchanged, 12 of them in metallic glasses. Three more, in trial cells of nitrides, gave no comparison, as the repeat found a lower start. No larger cell was tried.", "the_host": {"cells": "3 periodic cells with no surface, chosen from four or five for a low energy and no strong Bragg peak, though so small a cell can be partly ordered or demixed. Learned potentials quenched them from the melt (NEP89, under 1 GPa, at about 4 and 60 K/ps). The learned PET-MAD-S 1.6 annealed each briefly and kept whichever of 570 or more local disturbances, swaps of unlike atoms among them, lowered it, and r²SCAN relaxed it to about zero stress. Such a glass can still settle further, and a deposited film can be more porous, less pure or crystalline.", "atoms_in_a_cell": {"Si": 25, "Ta": 40, "W": 35}, "in_r²SCAN_without_spin": {"density_g_cm3": 14.7, "one_cell's_rough_bulk_modulus_GPa": 240, "states_at_the_Fermi_level_per_eV_and_atom": 0.52, "mean_Bader_charges_e": {"Si": -0.92, "Ta": 0.78, "W": -0.23}}}, "over_the_hops": {"on_Ta_sites": {"substitution_energy_eV": {"count": 2, "mean": {"r²SCAN": 1.46, "PBEsol": 1.12, "RPBE": 1.29}, "r²SCAN's_range": [0.95, 1.96], "r²SCAN's_standard_error": 0.5, "methods'_agreement_beyond_0.05_eV": {"on_each_member's_sign": {"agree": 2, "disagree": 0}, "on_each_pair's_order": {"agree": 1, "disagree": 0}}}, "binding_to_the_vacancy_eV": {"count": 1, "mean": {"r²SCAN": 0.31, "PBEsol": 0.29, "RPBE": 0.33}, "methods'_agreement_beyond_0.05_eV": {"on_each_member's_sign": {"agree": 1, "disagree": 0}}}, "barrier_eV": {"count": 1, "mean": {"r²SCAN": 0.13, "PBEsol": 0.05, "RPBE": 0.05}, "methods'_agreement_beyond_0.05_eV": {"on_each_member's_sign": {"agree": 1, "disagree": 0}}}, "activation_over_the_host's_own_atom_eV": {"count": 1, "mean": {"r²SCAN": -0.66, "PBEsol": -0.64, "RPBE": -0.69}, "methods'_agreement_beyond_0.05_eV": {"on_each_member's_sign": {"agree": 1, "disagree": 0}}}}, "on_W_sites": {"substitution_energy_eV": {"count": 2, "mean": {"r²SCAN": 0.41, "PBEsol": 0.18, "RPBE": 0.39}, "r²SCAN's_range": [0.03, 0.78], "r²SCAN's_standard_error": 0.38, "methods'_agreement_beyond_0.05_eV": {"on_each_member's_sign": {"agree": 1, "disagree": 1}, "on_each_pair's_order": {"agree": 1, "disagree": 0}}}, "binding_to_the_vacancy_eV": {"count": 1, "mean": {"r²SCAN": 0.3, "PBEsol": 0.31, "RPBE": 0.26}, "methods'_agreement_beyond_0.05_eV": {"on_each_member's_sign": {"agree": 1, "disagree": 0}}}, "barrier_eV": {"count": 1, "mean": {"r²SCAN": 1.26, "PBEsol": 1.31, "RPBE": 1.12}, "methods'_agreement_beyond_0.05_eV": {"on_each_member's_sign": {"agree": 1, "disagree": 0}}}, "activation_over_the_host's_own_atom_eV": {"count": 1, "mean": {"r²SCAN": -1.81, "PBEsol": -1.74, "RPBE": -1.73}, "methods'_agreement_beyond_0.05_eV": {"on_each_member's_sign": {"agree": 1, "disagree": 0}}}}}, "hops": [{"hop": 1, "cell": 1, "between_sites_of": "Ta", "barrier_eV": {"r²SCAN": 0.13, "PBEsol": 0.05, "RPBE": 0.05}, "end_over_start_eV": {"r²SCAN": -0.26, "PBEsol": -0.31, "RPBE": -0.29}, "substitution_energy_eV": {"r²SCAN": 0.95, "PBEsol": 0.66, "RPBE": 0.86}, "binding_to_the_vacancy_eV": {"r²SCAN": 0.31, "PBEsol": 0.29, "RPBE": 0.33}, "activation_over_the_host's_own_atom_eV": {"r²SCAN": -0.66, "PBEsol": -0.64, "RPBE": -0.69}, "barrier_of_the_host's_own_atom_eV": {"r²SCAN": 0.47, "PBEsol": 0.41, "RPBE": 0.42}, "vacancy's_formation_energy_with_no_guest_eV": {"r²SCAN": 3.08, "PBEsol": 3.1, "RPBE": 2.87}, "log10_of_the_hop's_rate_per_s": {"100 °C": {"r²SCAN": 11.2, "PBEsol": 12.2, "RPBE": 12.2, "spread": 1.0}, "400 °C": {"r²SCAN": 12.2, "PBEsol": 12.7, "RPBE": 12.7, "spread": 0.5}}, "in_r²SCAN": {"with_no_vacancy": {"distance_from_the_site_Å": 0.5, "neighbours": {"Si": {"count": 2, "shortest_Å": 2.57, "mean_Å": 2.62}, "Ta": {"count": 5, "shortest_Å": 2.65, "mean_Å": 2.89}, "W": {"count": 3, "shortest_Å": 2.69, "mean_Å": 2.77}}, "charge_e": -0.58, "volume_Å³": 16.8, "moment_μB": 0.0}, "at_the_start": {"neighbours": {"Si": {"count": 1, "shortest_Å": 2.6, "mean_Å": 2.6}, "Ta": {"count": 3, "shortest_Å": 2.77, "mean_Å": 2.9}, "W": {"count": 2, "shortest_Å": 2.59, "mean_Å": 2.61}}, "charge_e": -0.34, "volume_Å³": 18.4, "moment_μB": 0.0, "atoms_near": "W 1.25 1.58 -1.63; Si -1.18 1.03 -2.07; W -2.61 0.23 -0.14; Ta 1.75 -2.04 0.69; Ta -1.63 -1.86 1.29; Si -1.57 1.09 2.08; Si 2.78 0.52 0.18; Ta -1.01 2.96 -0.09; W 1.75 2.65 0.79; Si -0.24 -3.26 -0.52; Si 0.45 -1.49 2.99"}, "at_the_top": {"neighbours": {"Si": {"count": 2, "shortest_Å": 2.63, "mean_Å": 2.68}, "Ta": {"count": 3, "shortest_Å": 2.73, "mean_Å": 2.93}, "W": {"count": 2, "shortest_Å": 2.68, "mean_Å": 2.71}}, "charge_e": -0.29, "volume_Å³": 19.0, "moment_μB": 0.0, "atoms_near": "Si -1.16 1.88 -1.44; W -2.49 0.87 0.49; W 1.30 2.20 -0.95; Ta 1.85 -1.46 1.38; Si -0.17 -2.72 0.20; Ta -1.53 -1.20 1.98; Si 2.78 1.11 0.86; Ta -2.48 -1.98 -0.83; Si -1.45 1.67 2.68; W 1.99 -2.58 -1.43"}, "moving_most_across_the_top": "the guest", "at_the_end": {"neighbours": {"Si": {"count": 2, "shortest_Å": 2.69, "mean_Å": 2.72}, "Ta": {"count": 3, "shortest_Å": 2.91, "mean_Å": 3.02}, "W": {"count": 4, "shortest_Å": 2.71, "mean_Å": 2.89}}, "charge_e": -0.36, "volume_Å³": 18.8, "moment_μB": 0.0}, "jump_Å": 1.88, "neighbours_left_behind": 2, "other_atoms_that_moved_over_1_Å": [], "band": [[0.0, 0.0], [0.3, 0.02], [0.6, 0.08], [0.9, 0.12], [1.3, 0.02], [1.6, -0.22], [1.9, -0.29]], "moved_with_spin": false, "rise_in_the_cell's_pressure_from_start_to_top_GPa": -0.09, "estimated_change_at_a_relaxed_volume_eV": {"barrier": 0.0}}}, {"hop": 2, "cell": 1, "between_sites_of": "W", "no_barrier": "From both sites the guest relaxed to within 1 Å of one place, so it makes no hop between them.", "no_binding": "The guest's places with and without the vacancy are 2.5 Å apart, so the difference between two sites would count as binding.", "doubts": ["At the start, the guest lies over 1 Å from its place in the hop of the host's own atom."], "substitution_energy_eV": {"r²SCAN": 0.78, "PBEsol": 0.5, "RPBE": 0.69}, "barrier_of_the_host's_own_atom_eV": {"r²SCAN": 0.33, "PBEsol": 0.24, "RPBE": 0.26}, "vacancy's_formation_energy_with_no_guest_eV": {"r²SCAN": 2.27, "PBEsol": 2.39, "RPBE": 2.11}, "in_r²SCAN": {"with_no_vacancy": {"distance_from_the_site_Å": 0.3, "neighbours": {"Si": {"count": 1, "shortest_Å": 2.37, "mean_Å": 2.37}, "Ta": {"count": 4, "shortest_Å": 2.53, "mean_Å": 2.71}, "W": {"count": 3, "shortest_Å": 2.72, "mean_Å": 2.9}}, "charge_e": -0.66, "volume_Å³": 16.3, "moment_μB": 0.0}, "at_the_start": {"neighbours": {"Ta": {"count": 5, "shortest_Å": 2.78, "mean_Å": 2.89}, "W": {"count": 3, "shortest_Å": 2.74, "mean_Å": 2.77}}, "charge_e": -0.67, "volume_Å³": 18.8, "moment_μB": 0.0, "atoms_near": "W 1.83 1.98 0.47; W 1.67 0.12 -2.18; Ta -0.49 1.78 2.08; W -1.46 -0.77 2.29; Si -1.08 -2.64 0.26; Ta -1.11 -0.55 -2.59; Ta 1.57 -2.38 -0.39; Ta 1.81 -0.24 2.30; Ta -2.84 -0.89 -0.27; Si -2.41 1.72 -1.53; Ta 0.09 2.58 -2.41; Ta 0.58 -2.77 2.20"}}}, {"hop": 3, "cell": 2, "between_sites_of": "W", "barrier_eV": {"r²SCAN": 1.26, "PBEsol": 1.31, "RPBE": 1.12}, "end_over_start_eV": {"r²SCAN": 0.74, "PBEsol": 0.83, "RPBE": 0.71}, "substitution_energy_eV": {"r²SCAN": 0.03, "PBEsol": -0.13, "RPBE": 0.09}, "binding_to_the_vacancy_eV": {"r²SCAN": 0.3, "PBEsol": 0.31, "RPBE": 0.26}, "activation_over_the_host's_own_atom_eV": {"r²SCAN": -1.81, "PBEsol": -1.74, "RPBE": -1.73}, "barrier_of_the_host's_own_atom_eV": {"r²SCAN": 2.77, "PBEsol": 2.74, "RPBE": 2.59}, "vacancy's_formation_energy_with_no_guest_eV": {"r²SCAN": 1.08, "PBEsol": 1.14, "RPBE": 1.03}, "log10_of_the_hop's_rate_per_s": {"100 °C": {"r²SCAN": -4.1, "PBEsol": -4.8, "RPBE": -2.2, "spread": 2.6}, "400 °C": {"r²SCAN": 3.7, "PBEsol": 3.4, "RPBE": 4.8, "spread": 1.4}}, "in_r²SCAN": {"with_no_vacancy": {"distance_from_the_site_Å": 0.2, "neighbours": {"Si": {"count": 1, "shortest_Å": 2.64, "mean_Å": 2.64}, "Ta": {"count": 6, "shortest_Å": 2.65, "mean_Å": 2.9}, "W": {"count": 4, "shortest_Å": 2.63, "mean_Å": 2.79}}, "charge_e": -0.69, "volume_Å³": 16.7, "moment_μB": 0.0}, "at_the_start": {"neighbours": {"Si": {"count": 1, "shortest_Å": 2.53, "mean_Å": 2.53}, "Ta": {"count": 6, "shortest_Å": 2.66, "mean_Å": 2.86}, "W": {"count": 3, "shortest_Å": 2.6, "mean_Å": 2.72}}, "charge_e": -0.84, "volume_Å³": 17.3, "moment_μB": 0.0, "atoms_near": "Si -0.67 -2.44 -0.12; W 1.89 0.69 1.65; Ta -1.59 0.16 -2.13; W -1.82 2.01 0.28; Ta -2.42 -0.86 1.05; W -0.59 0.97 2.60; Ta 2.04 -1.96 0.33; Ta 0.62 2.53 -1.31; Ta 1.30 -0.16 -2.64; Si 2.84 0.49 -0.74; Ta 0.04 -1.84 2.38; Si 0.51 3.00 1.22"}, "at_the_top": {"neighbours": {"Si": {"count": 1, "shortest_Å": 2.68, "mean_Å": 2.68}, "Ta": {"count": 7, "shortest_Å": 2.63, "mean_Å": 2.85}}, "charge_e": -0.77, "volume_Å³": 20.1, "moment_μB": 0.0, "atoms_near": "Ta -1.28 1.73 -1.51; Ta 2.38 -0.57 0.97; Si -1.39 -1.64 1.60; Ta 1.54 1.32 -2.00; Ta -2.15 0.76 1.71; Ta -2.59 -1.25 -0.74; Ta 0.65 -2.68 -1.15; Ta 0.37 -0.35 2.96"}, "moving_most_across_the_top": "the guest", "at_the_end": {"neighbours": {"Si": {"count": 2, "shortest_Å": 2.43, "mean_Å": 2.58}, "Ta": {"count": 6, "shortest_Å": 2.57, "mean_Å": 2.81}, "W": {"count": 1, "shortest_Å": 2.63, "mean_Å": 2.63}}, "charge_e": -0.9, "volume_Å³": 18.3, "moment_μB": 0.0}, "jump_Å": 2.78, "neighbours_left_behind": 6, "other_atoms_that_moved_over_1_Å": [], "band": [[0.0, 0.0], [0.2, 0.46], [0.3, 0.83], [0.9, 1.09], [1.6, 1.3], [2.1, 1.27], [2.4, 1.24], [2.5, 0.82], [2.7, 0.76], [2.8, 0.73]], "band's_warnings": ["neb_end_point"], "moved_with_spin": false, "rise_in_the_cell's_pressure_from_start_to_top_GPa": 0.68, "estimated_change_at_a_relaxed_volume_eV": {"barrier": 0.05}}}, {"hop": 4, "cell": 3, "between_sites_of": "Ta", "no_barrier": "From both sites the guest relaxed to within 1 Å of one place, so it makes no hop between them.", "no_binding": "The guest's places with and without the vacancy are 2.1 Å apart, so the difference between two sites would count as binding.", "doubts": ["At the start, the guest lies over 1 Å from its place in the hop of the host's own atom."], "substitution_energy_eV": {"r²SCAN": 1.96, "PBEsol": 1.59, "RPBE": 1.73}, "barrier_of_the_host's_own_atom_eV": {"r²SCAN": 1.41, "PBEsol": 1.34, "RPBE": 1.25}, "vacancy's_formation_energy_with_no_guest_eV": {"r²SCAN": 2.66, "PBEsol": 2.61, "RPBE": 2.42}, "in_r²SCAN": {"with_no_vacancy": {"distance_from_the_site_Å": 0.5, "neighbours": {"Si": {"count": 2, "shortest_Å": 2.52, "mean_Å": 2.54}, "Ta": {"count": 4, "shortest_Å": 2.7, "mean_Å": 2.84}, "W": {"count": 4, "shortest_Å": 2.71, "mean_Å": 2.86}}, "charge_e": -0.41, "volume_Å³": 15.6, "moment_μB": 0.0}, "at_the_start": {"neighbours": {"Si": {"count": 2, "shortest_Å": 2.6, "mean_Å": 2.66}, "Ta": {"count": 1, "shortest_Å": 2.67, "mean_Å": 2.67}, "W": {"count": 4, "shortest_Å": 2.53, "mean_Å": 2.66}}, "charge_e": -0.4, "volume_Å³": 17.6, "moment_μB": 0.0, "atoms_near": "W -0.85 -1.30 -2.00; Si 0.10 0.33 2.57; W 2.29 1.35 -0.16; Ta -0.49 1.87 -1.84; W -0.03 2.45 1.08; Si -0.82 -2.59 0.33; W 1.67 -0.28 -2.18; Ta -3.02 0.40 -1.40; W 1.57 -2.76 -1.12; Si -2.01 1.52 2.29; Si -2.35 2.62 -0.19"}}}], "run_times": ["r²SCAN relaxations and elastic bands in our DFT code, for a hop into a vacancy, 6 runs (99 atoms): 19 to 42 s each on one H100.", "searches for lower electronic states, and single points in r²SCAN, PBEsol and RPBE, in our DFT code, 6 runs (99 to 100 atoms): 38 to 137 s each on one H200.", "a search for paths on the learned potential PET-MAD-S 1.6, 4 runs (99 atoms): 57 to 588 s each on 4 vCPUs (AMD EPYC, Intel Xeon).", "searches for lower electronic states, and single points in r²SCAN, PBEsol and RPBE, in our DFT code, 9 runs (99 to 100 atoms): 43 to 125 s each on one H100.", "r²SCAN relaxations in our DFT code, of a guest on the host's site, 4 runs (100 atoms): 215 to 296 s each on 8 vCPUs (AMD EPYC 9755).", "r²SCAN relaxations and elastic bands in our DFT code, for a hop into a vacancy, 2 runs (99 atoms): 36 to 38 s each on one H200.", "r²SCAN relaxation of an element's crystal in our DFT code, 3 runs (1 to 2 atoms): 7 to 11 s each on 8 vCPUs (AMD EPYC).", "PBEsol relaxation of an element's crystal in our DFT code, 3 runs (1 to 2 atoms): 6 to 8 s each on 8 vCPUs (AMD EPYC).", "RPBE relaxation of an element's crystal in our DFT code, 3 runs (1 to 2 atoms): 7 to 9 s each on 8 vCPUs (AMD EPYC)."]}